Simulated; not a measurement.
{"formula": "AgScSe2", "space_group": "Cm", "property": "Bader charges", "method": {"name": "r²SCAN, with Bader's analysis of the density", "program": "our DFT code", "known_error": "In our tests on over 100 crystals, our DFT code's and VASP's mean charges of an element differed by 0.01 e in the median, and by about 0.3 e at most, in perchlorates, where our DFT code's match a calculation with all the electrons."}, "notes": ["A Bader charge is not an oxidation state: in a salt it's usually smaller, and in an alloy it also counts how the atoms share the space.", "Our own script averages the atoms' charges, and gives any maximum of the density on a bond between two like atoms of a non-metal or metalloid to those atoms.", "The remaining notes are on the crystal's structure and ground state.", "r²SCAN puts Cu's and Ag's filled d levels too high, so such a compound's gap is typically 0.6 to 1.1 eV too narrow, and can close."], "caution": "The crystal's structure or ground state is in some doubt; see the notes after the results.", "structure": {"cell": {"a": 12.989, "b": 5.323, "c": 5.575, "beta": 114.27}, "sites": [["Ag", "2a", 0, 0, 0], ["Ag", "2a", 0.2258, 0, 0.9251], ["Sc", "2a", 0.4555, 0, 0.5814], ["Sc", "2a", 0.703, 0, 0.2912], ["Se", "2a", 0.227, 0, 0.4041], ["Se", "2a", 0.4737, 0, 0.0843], ["Se", "2a", 0.6827, 0, 0.7936], ["Se", "2a", 0.93, 0, 0.4801]], "relaxed_in": "r²SCAN", "starting_structure": "a calculated one from the Alexandria database"}, "values": {"mean_charges_e": {"Ag": 0.34, "Sc": 1.81, "Se": -1.07}, "mean_basin_volumes_Å3": {"Ag": 19.7, "Sc": 11.0, "Se": 28.6}}, "ground_state": {"method": "r²SCAN", "program": "our DFT code", "energy_above_hull_meV_per_atom": 52, "magnetic_order": "none"}, "notes_on_the_results": {"notes": ["The remaining notes are on the crystal's structure and ground state.", "Another structure of this formula, one from the Materials Project in space group P-3m1, lies 52 meV per atom below the crystal."]}, "run_times": {"this_property": ["Our DFT code, r²SCAN single point with Bader charges (8 atoms, 240 k-points): 44 s on 4 vCPUs (Intel Xeon)."]}}